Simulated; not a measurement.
{"fragment": "BHBr", "formula": "BHBr", "face": "W(110)", "about": "Part of a network of reactions for the thermal atomic layer deposition of W on itself. The slab was cut from the crystal at rev-vdW-DF2's lattice (a = 3.172 Å), and is 6.7 Å thick, with its lowest 50% of atoms held. In rev-vdW-DF2's tests of this slab with Cl, CO and an adatom, a finer k-mesh than the energies' moved an energy of adsorption by up to 0.04 eV (2.1%), a wider cell (where the site was the same) by 0.010 eV (0.5%), and more held layers by 0.02 eV (0.8%), where the percentages are of those energies' mean size.", "method": "Plane-wave PAW DFT. rev-vdW-DF2 made the structures and vibrations, from starts that learned potentials proposed, and r²SCAN+rVV10, optB88-vdW and RPBE are single points on those structures. optB88-vdW is close kin to rev-vdW-DF2, so their agreement shows little, and RPBE has no dispersion, so it binds large fragments too weakly. A star marks what is adsorbed. Each fragment is alone in its cell on a clean face, where a film that grows is crowded and rough. Energies are electronic, with no zero-point energy unless they say so. The slab is W64, with its lowest 32 atoms held, in a cell of 1.14 nm² by 22.5 Å, with a dipole correction. Its k-mesh is 3×3 for structures and 3×3 for energies, which are extrapolated from a Gaussian smearing of 0.2 eV. Each energy had a search for lower electronic states. rev-vdW-DF2's also tested for a magnet, and the other methods have spin only where it found one. Free molecules and solids were relaxed in rev-vdW-DF2 too, in cells and meshes of their own, and each method has one cutoff for them and the slab. Atoms count as bonded within 1.22 times the sum of their covalent radii plus 0.1 Å, and hollows of different stacking aren't told apart. Wavenumbers are with the slab held still, so by the reduced mass the stretch of a bond to one of its atoms is too low, by up to about half where that atom is much the lighter.", "search": "The learned potential PET-MAD relaxed 40 starts, which were made by docking it at random sites. It then tried 16 changes to the lowest. Another learned potential relaxed 96 more starts. DFT relaxed 4 of the proposed structures.", "known_errors": ["Against 9 binding energies of H, O and small molecules on Ru, Rh and Ir, derived from measurements, the mean absolute error was 0.33 eV (29% of the mean size) in rev-vdW-DF2, 0.49 (43%) in r²SCAN+rVV10, 0.33 (29%) in optB88-vdW and 0.29 (25%) in RPBE. In rev-vdW-DF2, all of them were too strong. RPBE's error is mostly that of NH₃ and two alkanes, which it binds too weakly or not at all. In rev-vdW-DF2, 7 differences between them of over 0.2 eV (0.61 on average) were 25% off, and 100% had the right sign. So rev-vdW-DF2 missed our pass mark (0.2 eV and 25%, with differences under 50% off and 85% right in sign). Trends between faces are barely tested. No measured case had a halogen, a precursor or a large ligand, or was on Mo or a compound.", "A random 75 early fragments were searched again, about three times as hard and from another seed. In rev-vdW-DF2 that found a state over 0.1 eV lower (3% of a mean formation energy) in 6 of them, by at most 0.8 eV. The larger ones among them had had about 50 to 65 starts on PET-MAD, where later ones have 112."], "first_starts_that_became_something_else_on_PET-MAD": {"BH* + Br*": 19}, "formation_energy_eV": {"reaction": "BH3(g) + HBr(g) → BHBr* + 1.5 H2(g)", "rev-vdW-DF2": -3.24, "r²SCAN+rVV10": -3.55, "optB88-vdW": -3.08, "RPBE": -2.59, "range": "0.96 eV, 31% of their mean size (0.47 eV without RPBE)", "signs": "agree"}, "in_rev-vdW-DF2": {"bonded": "B to 4 W; H to 1 W; Br to 1 W", "bonds_to_the_slab_Å": {"B1–W(s)": [2.15, 2.25, 2.7, 2.71], "H2–W(s)": [1.96], "Br3–W(s)": [2.9]}, "own_bonds_Å": {"B1–H2": 1.28, "B1–Br3": 1.99}, "bader_charge_e": -0.74, "bader_charges_e": {"B1": 0.22, "H2": -0.5, "Br3": -0.46}, "work_function_eV": {"clean": 5.02, "with_it": 4.83}, "d_band_centre_of_the_bonded_atoms_when_clean_eV": 0.0, "largest_move_of_a_slab_atom_Å": 0.09, "wavenumbers_cm-1": "34 55 140 148 423 461 716 1207 1981", "poses_and_their_eV_above_it_on_the_structures_mesh": [["B to 4 W; H to 1 W; Br to 1 W", 0.0], ["B to 3 W; H to 1 W; Br to 1 W", 0.14], ["B to 3 W; H to 1 W; Br to 1 W", 0.17]], "structure_Å": "B1 0.00 0.00 1.53; H2 -0.70 -0.98 1.96; Br3 0.81 1.13 2.95; W(s) 1.86 -1.23 0.02; W(s) 0.98 1.40 0.07; W(s) -0.90 -1.26 0.04; W(s) -1.79 1.35 0.02"}, "run_times": ["a search for a fragment's poses with the learned potential PET-MAD (67 atoms): 160 s on 16 vCPUs (Intel Xeon).", "relaxations with a learned potential, and not DFT (67 atoms): 8 s on one shared H100.", "rev-vdW-DF2 relaxation of a slab, 5 runs (64 to 67 atoms): 78 to 448 s each on 16 vCPUs (AMD EPYC, Intel Xeon).", "rev-vdW-DF2 single point on a slab, with a search for lower electronic states, 3 runs (64 to 67 atoms): 35 to 337 s each on 16 vCPUs (AMD EPYC).", "r²SCAN+rVV10 single point on a slab, with a search for lower electronic states, 2 runs (64 to 67 atoms): 196 to 267 s each on 16 vCPUs (Intel Xeon).", "optB88-vdW single point on a slab, with a search for lower electronic states, 2 runs (64 to 67 atoms): 75 to 182 s each on 16 vCPUs (AMD EPYC, Intel Xeon).", "RPBE single point on a slab, with a search for lower electronic states, 2 runs (64 to 67 atoms): 36 to 85 s each on 16 vCPUs (AMD EPYC, Intel Xeon).", "rev-vdW-DF2 force constants of an adsorbate by finite differences in the DFT code (67 atoms): 628 s on 16 vCPUs (AMD EPYC)."]}